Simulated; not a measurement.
{"formula": "Sr2ScMoO6", "space_group": "P2_1/c", "property": "electric field gradients and quadrupole couplings", "method": {"name": "r²SCAN+U (U = 2.7 eV on Mo)", "program": "dft", "known_error": "In our tests on 74 crystals, none a known magnet or with a U, 83 quadrupole couplings lay typically 10% from the measured ones, but small ones can be far off, and in four salts with nearly degenerate d orbitals Fe's Mössbauer splittings were mostly 1.6 to 3 times too large."}, "notes": ["The gradients are for atoms at rest. Vzz is the tensor's principal value of largest size. A coupling is the size of eQVzz/h, for the isotope's tabulated quadrupole moment Q (Stone, IAEA, INDC(NDS)-0833, 2021). A site's number counts its element's sites in the structure's order.", "The gradients are those of the magnetic state, whose order, uneven filling of the orbitals or slight distortion can give a site a gradient or an asymmetry that the structure's symmetry forbids. Where it makes a site's atoms differ, the largest is given. An NQR line leaves out the hyperfine field of that order, which would split it.", "The remaining notes are on the crystal's structure and ground state.", "The gap in r²SCAN+U may be too narrow, but a U on Mo or W can also open a gap in a crystal that is really a metal.", "r²SCAN+U can choose the wrong magnetic order, or give one to a crystal that really has none.", "A U can give moments to a compound with one d electron that really has none, as it does the metal SrVO₃, and VO₂, whose ions really pair."], "caution": "Some of these results are doubtful; see the notes after them.", "structure": {"cell": {"a": 5.652, "b": 5.655, "c": 9.889, "beta": 125.17}, "sites": [["Sr", "4e", 0.2508, 0.0213, 0.7517], ["Sc", "2a", 0, 0, 0], ["Mo", "2d", 0.5, 0, 0.5], ["O", "4e", 0.2085, 0.2055, 0.4759], ["O", "4e", 0.2591, 0.7212, 0.4725], ["O", "4e", 0.3063, 0.008, 0.255]], "relaxed_in": "r²SCAN+U (U = 2.7 eV on Mo)", "starting_structure": "a calculated one from the Alexandria database"}, "values": {"sites": {"Sr": {"Vzz_1e21_V_per_m2": -4.06, "asymmetry": 0.75, "isotope": "87Sr", "quadrupole_coupling_size_MHz": 30.0, "highest_NQR_line_MHz": 4.76}, "Sc": {"Vzz_1e21_V_per_m2": 2.82, "asymmetry": 0.38, "Vzz_axis": "towards a neighbouring O", "isotope": "45Sc", "quadrupole_coupling_size_MHz": 15.0, "highest_NQR_line_MHz": 3.17}, "Mo": {"Vzz_1e21_V_per_m2": 7.94, "asymmetry": 0.07, "isotope": "95Mo", "quadrupole_coupling_size_MHz": 4.22, "highest_NQR_line_MHz": 1.27}, "O1": {"Vzz_1e21_V_per_m2": -0.58, "asymmetry": 0.54, "isotope": "17O", "quadrupole_coupling_size_MHz": 0.361, "highest_NQR_line_MHz": 0.103}, "O2": {"Vzz_1e21_V_per_m2": -2.72, "asymmetry": 0.59, "isotope": "17O", "quadrupole_coupling_size_MHz": 1.69, "highest_NQR_line_MHz": 0.477}, "O3": {"Vzz_1e21_V_per_m2": 2.33, "asymmetry": 0.85, "isotope": "17O", "quadrupole_coupling_size_MHz": 1.44, "highest_NQR_line_MHz": 0.391}}}, "ground_state": {"method": "r²SCAN+U", "program": "dft", "energy_above_hull_meV_per_atom": 0, "magnetic_order": "ferromagnetic"}, "notes_on_the_results": {"notes": ["Where the asymmetry is near 1, Vzz's sign and axis say little.", "The remaining notes are on the crystal's structure and ground state.", "The electrons with a U may settle in several states, and this is the lowest that a search found in this cell."]}, "run_times": {"this_property": ["r²SCAN+U single point with electric field gradients (20 atoms, 160 k-points, spin-polarised): 32 s on 16 vCPUs (AMD EPYC)."]}}